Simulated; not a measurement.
{"formula": "SiN2", "space_group": "Pa-3", "property": "point defect", "of": {"defect": "P on N's site"}, "method": {"name": "HSE06 supercell at one k-point, with the atoms held where r²SCAN left them after a search in PBEsol, and corrected for its size", "program": "VASP 6.6.1, with our DFT code for the band gap and the permittivities, and pydefect 0.10.1 for the correction", "known_error": "This sort of defect wasn't checked systematically, but donors' levels deeper than 0.1 eV were 0.3 eV from measured ones on average, and anion vacancies' 0.5 eV."}, "notes": ["Each charge's spin was chosen in PBEsol, at a k-point that splits degenerate levels, so a higher one may be the true one. An electron that might trap itself beside it wasn't sought. Only the nearest neighbours are listed, so longer bonds may be left out.", "The remaining notes are on the crystal's structure and ground state.", "The gap in r²SCAN is typically 20 to 30% too narrow, by our tests."], "caution": "Some of these results are doubtful; see the notes after them.", "values": {"host_band_gap_eV": 6.73, "stable_charges": null, "transition_levels": [{"charges": "+2/+1", "above_valence_band_eV": 0.09, "below_conduction_band_eV": 6.64}, {"charges": "+1/0", "above_valence_band_eV": 0.6, "below_conduction_band_eV": 6.13}, {"charges": "0/-2", "above_valence_band_eV": null, "below_conduction_band_eV": null}, {"charges": "-2/-4", "above_valence_band_eV": null, "below_conduction_band_eV": null}]}, "structure": {"cell": {"a": 4.44}, "sites": [["Si", "4a", 0, 0, 0], ["N", "8c", 0.4043, 0.4043, 0.4043]], "relaxed_in": "r²SCAN", "starting_structure": "a calculated one from the Open Quantum Materials Database"}, "ground_state": {"method": "r²SCAN", "program": "our DFT code", "energy_above_hull_meV_per_atom": 375, "magnetic_order": "none"}, "notes_on_the_results": {"notes": ["Charges from +4 to −4 were calculated, in a supercell of 108 atoms whose images lie 9.9 Å apart. There, at one mean-value k-point, away from Γ, VASP relaxed 26 defect structures with PBEsol, and then, with r²SCAN, the best at each charge that the defect held. A relaxation stops, often at its first step in the second functional, once it is predicted to gain under 4 meV more in the first or 8 meV in the second, and that gain is counted. One that runs out of steps may have up to 50 meV left. The size correction (after Kumagai and Oba) uses a static permittivity of 10.7.", "VASP then ran HSE06 on eight of the defect's structures and on the perfect cell, with the atoms held. Those are the states that were stable in r²SCAN or might become so, and the hybrid hasn't tested any other charge. The valence-band top is the perfect cell's highest level, moved by r²SCAN's step from its k-point to the true top, and the gap of 6.7 eV is HSE06's by our DFT code.", "The study in r²SCAN has these doubts. At a charge of −2, but for the move of the conduction-band bottom to HSE06's, electrons are bound hardly more deeply than in the perfect crystal, if at all, and may lie on the host. So that charge isn't counted. At a charge of −4, but for the move of the conduction-band bottom to HSE06's, electrons are bound hardly more deeply than in the perfect crystal, if at all, and may lie on the host. So that charge isn't counted. Whether a charge more negative than 0 is stable isn't known, since that turns on an energy that this method can't give. The hybrid ran only on its structures, so a level beside a charge of −2 and −4 isn't settled here either.", "As the Fermi level rises through the gap, the defect's charge seems to go from +2 to +1, then 0, then −2, then −4. (+2/+1) lies 0.09 eV above the valence-band top and 6.64 eV below the conduction-band bottom. (+1/0) lies 0.60 eV above the valence-band top and 6.13 eV below the conduction-band bottom. (0/−2) isn't settled, and came out 4.05 eV above the valence-band top and 2.69 eV below the conduction-band bottom. It takes more than one electron at once (negative U), and there the charge −1 lies 0.30 eV higher. (−2/−4) isn't settled, and came out 4.76 eV above the valence-band top and 1.97 eV below the conduction-band bottom. It takes more than one electron at once (negative U), and there the charge −3 lies 0.34 eV higher.", "Counting from the valence-band top, the study from r²SCAN's energies, in the same gap, has (+2/+1) at 0.39 eV; (+1/0) at 0.87 eV; (0/−2) at 4.09 eV; (−2/−4) at 4.81 eV. Not all of that study's levels are settled.", "At a charge of 0, it has 1 N at 1.63 Å, where N had 1 N at 1.47 Å. At a charge of +1, with one unpaired electron and 32% of the atoms' spin on one P, it has 1 N at 1.61 Å, where N had 1 N at 1.47 Å. At a charge of −2, it has 1 N at 1.64 Å, where N had 1 N at 1.47 Å. At a charge of +2, with two unpaired electrons, it has 1 N at 1.59 Å, where N had 1 N at 1.47 Å. At a charge of −4, it has 1 N at 1.64 Å, where N had 1 N at 1.47 Å.", "That near the valence-band top, and at so high a charge, (+2/+1) may not lie in the gap at all, given the error of the correction for the cell's size.", "HSE06 often makes so wide a gap too narrow, by a few tenths of an eV or, in the widest, by over 2 eV, so levels may lie further from one edge or both than is given, and one just inside the true gap may be missed."]}, "run_times": {"this_property": ["Our DFT code, r²SCAN single point (12 atoms, 5×5×5 k-mesh): 6 s on 4 vCPUs (AMD EPYC).", "Our DFT code, HSE06 single point with band energies (12 atoms, 54 k-points, bands at 4 k-points): 14 s on 16 vCPUs (AMD EPYC).", "Our DFT code, r²SCAN single point with band energies (12 atoms, 250 k-points, bands at 4 k-points): 3 s on 4 vCPUs (AMD EPYC).", "Our DFT code, r²SCAN DFPT Γ-point phonons, permittivity and Born charges with their ground state (12 atoms, 5×5×5 k-mesh, 5×5×5 k-mesh for the density and further k-points of its own for the field's response): 8 s on 16 vCPUs (AMD EPYC).", "pydefect, finite-size charge corrections, 50 runs: 2 to 7 s each on 4 vCPUs (AMD EPYC), summing to 2.6 min.", "Its runs, timed or not, include those on the perfect crystal, and the semilocal search for the defect's structures."]}}